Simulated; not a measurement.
{"material": "amorphous Al₅₂Si₃₄Mg₁₄ oxide", "family": "silicate glasses and oxynitrides", "design": {"base": "Al", "second": "Si", "second_percent": 34, "third": "Mg", "third_percent": 14, "fourth": null, "fourth_percent": 0, "nitrogen": 0}, "nominal_atomic_percent": {"Al": 20.0, "Mg": 5.38, "O": 61.54, "Si": 13.08}, "method": "The learned potential PET-MAD-S 1.6 cooled 6 melts of about 100 atoms (starting temperature 3700 to 4300 K) at 82 to 94 K/ps, with its pressure corrected to DFT's, to 45% of their starting temperature, and then to 300 K in a few ps. r²SCAN+rVV10 then relaxed each glass's atoms and volume at 0 K. Springs kept the hot anions from pairing. So fast a quench leaves more disorder than a real glass has, and the composition may really crystallise or unmix. VASP then calculated the cells in r²SCAN+rVV10 at one k-point, without spin. A cell counts as relaxed if no force is over 0.15 eV/Å. A learned potential proposes how the ions follow a strain or a field, and directions in which it slides are pinned. That can leave one cell's modulus a fifth too high. The moduli are Voigt's averages, an upper bound. Neighbours are counted within 1.32 times the cation's usual distance to its three nearest anions, and their means are over the cations. The mean bond length averages each kind of bond's median. The formation energy is from the elements' crystals and molecules, whose runs had their own cutoff and k-meshes, with no correction. The electrons' responses are plain r²SCAN's. The spectrum is of independent electrons on a finer mesh, with the empty bands raised by HSE06's shift. Tauc's line is fitted where α is 30,000 to 200,000 per cm, and no gap is given where it ends well below the cells' lowest transitions. The index is at 633 nm, from ε∞ in a finite field, with that spectrum's dispersion.", "check_against_measurements": {"summary": "Against measurements on dense films and bulk glasses of oxides and oxynitrides, this method's mean error, and its root-mean-square error in a change, were: density 1% low and 5% (45 cases); Young's modulus 18% low and 21% (29 cases); index 1% high and 3% (34 cases); dielectric constant κ 3% low and 37% (76 cases); Tauc gap 13% low and 23% (31 cases, and 1 with no value). Over amorphous materials of all sorts, they were 1% high and 2% for 50 bond lengths, and 1% high and 13% for 53 coordination numbers. No formation energy or thermal conductivity was compared.", "properties": {"density": {"bar": "met", "least_change_taken_as_resolved": "12%"}, "Young's modulus": {"bar": "missed, with an error in a change of 21% (23% among films), against a bar of 11% and 64% for predicting no change", "least_change_taken_as_resolved": "26%"}, "refractive index": {"bar": "missed, with an error in a change of 4.1% among films, against a bar of 3.5% and 19% for predicting no change", "least_change_taken_as_resolved": "7%"}, "dielectric constant κ": {"bar": "missed, with an error in a change of 37% (45% among films), against a bar of 15% and 90% for predicting no change", "least_change_taken_as_resolved": "45%"}, "Tauc gap": {"bar": "missed, with an error in a change of 23%, against a bar of 9% and 39% for predicting no change", "least_change_taken_as_resolved": "26%"}, "mean bond length": {"bar": "missed, with an error in a change of 2.7% among films, against a bar of 2% and 22% for predicting no change", "least_change_taken_as_resolved": "4%"}, "mean coordination number": {"bar": "missed, with an error in a change of 13% (15% among films), against a bar of 10% and 69% for predicting no change", "least_change_taken_as_resolved": "17%"}}}, "density_g_per_cm3": {"mean": 2.831, "standard_error": 0.041, "cells": 6}, "youngs_modulus_gpa": {"mean": 111.033, "standard_error": 6.634, "cells": 6}, "refractive_index": {"mean": 1.602, "standard_error": 0.009, "cells": 4}, "static_dielectric_constant": {"mean": 6.911, "standard_error": 0.238, "cells": 4}, "tauc_gap_ev": {"mean": 5.806, "standard_error": 0.145, "cells": 4}, "mean_coordination": {"mean": 4.396, "standard_error": 0.046, "cells": 6}, "mean_bond_length_angstrom": {"mean": 1.787, "standard_error": 0.004, "cells": 6}, "formation_energy_ev_per_atom": {"mean": -3.091, "standard_error": 0.005, "cells": 6}, "reuss_lower_bound_on_youngs_modulus_gpa": 96.398, "neighbours": {"Al": {"O": {"number": 4.433, "median_distance_angstrom": 1.793}}, "Mg": {"O": {"number": 5.156, "median_distance_angstrom": 2.067}}, "O": {"Al": {"number": 1.446, "median_distance_angstrom": 1.793}, "Mg": {"number": 0.448, "median_distance_angstrom": 2.067}, "Si": {"number": 0.853, "median_distance_angstrom": 1.629}}, "Si": {"O": {"number": 4.026, "median_distance_angstrom": 1.629}}}, "spectrum": {"note": "Near and below the gap it includes the defect states that so fast a quench leaves.", "photon_energy_ev": [4.8, 5.3, 5.8, 6.3, 6.8, 7.3, 7.8, 8.3, 8.8], "epsilon_2": [0.0, 0.005, 0.022, 0.064, 0.153, 0.272, 0.449, 0.631, 0.81]}, "notes_on_the_results": {"remarks": ["HSE06's highest filled and lowest empty levels at Γ, which may be a defect's, lie 5.19, 5.32, 5.42, 5.50 eV apart in the cells. It puts the six levels on each side of the gap 1.14 eV further apart, on average, than r²SCAN does.", "Tauc's line is fitted to the cells' mean r²SCAN spectrum of independent electrons, raised by that much, where α is 30,000 to 200,000 cm⁻¹. α first reaches 10,000 cm⁻¹ at 6.20 eV and 100,000 cm⁻¹ at 7.90 eV.", "The cells' own indices are 1.605, 1.578, 1.620, 1.604, and those cells' mean density is 2.814 g/cm³."]}, "run_times": ["melt and quench on the learned potential PET-MAD-S 1.6 (with VASP's single points, to correct its pressure), 6 runs (99 to 101 atoms): 5,189 to 6,535 s each on 4 vCPUs (AMD EPYC).", "r²SCAN+rVV10 relaxation in VASP, 6 runs (99 to 101 atoms): 257 to 438 s each on 16 vCPUs (AMD EPYC).", "r²SCAN response to a field in VASP, 4 runs (99 to 101 atoms): 826 to 1,181 s each on 16 vCPUs (AMD EPYC).", "r²SCAN+rVV10 force constants in VASP, 4 runs (99 to 101 atoms): 347 to 643 s each on 16 vCPUs (AMD EPYC, Intel Xeon).", "r²SCAN+rVV10 elastic constants in VASP, 6 runs (99 to 101 atoms): 704 to 1,426 s each on 16 vCPUs (AMD EPYC, Intel Xeon).", "HSE06 levels in VASP, 4 runs (99 to 101 atoms): 85 to 158 s each on 16 vCPUs (AMD EPYC, Intel Xeon).", "r²SCAN optical spectrum in VASP, 4 runs (99 to 101 atoms): 387 to 608 s each on 16 vCPUs (AMD EPYC, Intel Xeon)."]}